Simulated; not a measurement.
{"series": "PtSSe (Se–Pt–S from the bottom) on one layer, antiparallel, on a common lattice", "what_changes": "the lower layer", "about": "These values are gathered from the members' own records, and the series may have further members that aren't given here. A pair of members is compared in the methods that have both. The methods disagree on it if two put it in opposite orders, each by more than any stated margin, and it's otherwise too close to tell if one is within that margin. Signs are counted likewise. A percentage is null where the mean size is within the margin. Agreement between methods doesn't show that they're right.", "quantities": [{"quantity": "the size of the change in the potential's step between the two hollow stackings, in mV", "methods_and_checks": ["Plane-wave PAW DFT in VASP, for free-standing layers with static nuclei, each in its method's own structure. Any values in HSE06 or the RPA are instead single points on the r²SCAN+rVV10 structures. Each layer's type of structure is assumed, and it may never have been made in that form. r²SCAN+rVV10's steps are 10% off measured ones in bilayers and 20% in thicker stacks, for BN and dichalcogenides. It puts MoS₂'s above those of WS₂, MoSe₂ and WSe₂, where the one study of all four puts it lowest. Barriers, binding energies and gaps weren't checked against measurements, and the one wall's width that was is 51% too large. "], "members": [{"member": "GaS", "r²SCAN+rVV10": 57.9, "LDA": 87.9, "HSE06-D3(BJ)": 54.2}, {"member": "H-MoTe₂", "LDA": 44.8, "HSE06-D3(BJ)": 28.3}, {"member": "HfS₂", "r²SCAN+rVV10": 92.7, "LDA": 137.2, "HSE06-D3(BJ)": 82.7}, {"member": "PtSSe (S–Pt–Se from the bottom)", "r²SCAN+rVV10": 150.6, "LDA": 222.3, "HSE06-D3(BJ)": 154.1}, {"member": "PtSe₂", "r²SCAN+rVV10": 157.7, "LDA": 223.7, "HSE06-D3(BJ)": 163.7}, {"member": "PtS₂", "r²SCAN+rVV10": 176.0, "LDA": 252.6, "HSE06-D3(BJ)": 176.7}, {"member": "SnS₂", "note": "In rev-vdW-DF2 with spin–orbit coupling a gap is under 0.15 eV, or closed. So small a gap is rough, since the k-mesh and the smearing can move it by a few hundredths of an eV or more. Its own record lists a doubt.", "r²SCAN+rVV10": 152.1, "LDA": 278.5, "HSE06-D3(BJ)": 126.1}, {"member": "ZrS₂", "note": "In rev-vdW-DF2 with spin–orbit coupling a gap is under 0.15 eV, or closed. So small a gap is rough, since the k-mesh and the smearing can move it by a few hundredths of an eV or more. Its own record lists a doubt.", "r²SCAN+rVV10": 106.1, "LDA": 153.3, "HSE06-D3(BJ)": 96.7}]}, {"quantity": "the barrier to sliding out of the lower hollow, in meV per cell"}, {"quantity": "the binding energy, in meV/Å²"}, {"quantity": "the spacing in the lower hollow, in Å", "methods_and_checks": ["Plane-wave PAW DFT in VASP, for free-standing layers with static nuclei, each in its method's own structure. Any values in HSE06 or the RPA are instead single points on the r²SCAN+rVV10 structures. Each layer's type of structure is assumed, and it may never have been made in that form. r²SCAN+rVV10's steps are 10% off measured ones in bilayers and 20% in thicker stacks, for BN and dichalcogenides. It puts MoS₂'s above those of WS₂, MoSe₂ and WSe₂, where the one study of all four puts it lowest. Barriers, binding energies and gaps weren't checked against measurements, and the one wall's width that was is 51% too large. "], "members": [{"member": "GaS", "r²SCAN+rVV10": 3.236, "LDA": 3.054}, {"member": "H-MoTe₂", "r²SCAN+rVV10": 3.366, "LDA": 3.124}, {"member": "HfS₂", "r²SCAN+rVV10": 3.114, "LDA": 2.892}, {"member": "PtSSe (S–Pt–Se from the bottom)", "r²SCAN+rVV10": 3.096, "LDA": 2.772}, {"member": "PtSe₂", "r²SCAN+rVV10": 3.032, "LDA": 2.699}, {"member": "PtS₂", "r²SCAN+rVV10": 2.972, "LDA": 2.661}, {"member": "SnS₂", "note": "In rev-vdW-DF2 with spin–orbit coupling a gap is under 0.15 eV, or closed. So small a gap is rough, since the k-mesh and the smearing can move it by a few hundredths of an eV or more. Its own record lists a doubt.", "r²SCAN+rVV10": 3.111, "LDA": 2.835}, {"member": "ZrS₂", "note": "In rev-vdW-DF2 with spin–orbit coupling a gap is under 0.15 eV, or closed. So small a gap is rough, since the k-mesh and the smearing can move it by a few hundredths of an eV or more. Its own record lists a doubt.", "r²SCAN+rVV10": 3.084, "LDA": 2.852}], "agreement": {"margin": 0.005, "all methods": {"on_each_member's_sign": {"agree": 8, "disagree": 0}, "on_each_pair's_order": {"agree": 25, "disagree": 2, "too_close_to_tell": 1}}, "LDA against r²SCAN+rVV10": {"on_each_member's_sign": {"agree": 8, "disagree": 0}, "on_each_pair's_order": {"agree": 25, "disagree": 2, "too_close_to_tell": 1}, "mean_difference": -0.265, "mean_absolute_difference_as_percent_of_the_mean_size": 8.5, "mean_absolute_difference_in_changes_between_members_as_percent_of_their_mean_size": 47.3}}}, {"quantity": "the gap in the hollow that is lower in r²SCAN+rVV10, in eV", "methods_and_checks": ["Plane-wave PAW DFT in VASP, for free-standing layers with static nuclei, each in its method's own structure. Any values in HSE06 or the RPA are instead single points on the r²SCAN+rVV10 structures. Each layer's type of structure is assumed, and it may never have been made in that form. r²SCAN+rVV10's steps are 10% off measured ones in bilayers and 20% in thicker stacks, for BN and dichalcogenides. It puts MoS₂'s above those of WS₂, MoSe₂ and WSe₂, where the one study of all four puts it lowest. Barriers, binding energies and gaps weren't checked against measurements, and the one wall's width that was is 51% too large. "], "members": [{"member": "GaS", "r²SCAN+rVV10": 1.738, "LDA": 1.449, "HSE06": 2.264}, {"member": "H-MoTe₂", "r²SCAN+rVV10": 0.998, "LDA": 0.864, "HSE06": 1.37}, {"member": "HfS₂", "r²SCAN+rVV10": 0.796, "LDA": 0.408, "HSE06": 1.224}, {"member": "PtSSe (S–Pt–Se from the bottom)", "r²SCAN+rVV10": 1.286, "LDA": 0.81, "HSE06": 1.728}, {"member": "PtSe₂", "r²SCAN+rVV10": 1.047, "LDA": 0.583, "HSE06": 1.45}, {"member": "PtS₂", "r²SCAN+rVV10": 1.243, "LDA": 0.843, "HSE06": 1.734}, {"member": "SnS₂", "note": "In rev-vdW-DF2 with spin–orbit coupling a gap is under 0.15 eV, or closed. So small a gap is rough, since the k-mesh and the smearing can move it by a few hundredths of an eV or more. Its own record lists a doubt.", "r²SCAN+rVV10": 0.821, "LDA": 0.528, "HSE06": 1.29}, {"member": "ZrS₂", "note": "In rev-vdW-DF2 with spin–orbit coupling a gap is under 0.15 eV, or closed. So small a gap is rough, since the k-mesh and the smearing can move it by a few hundredths of an eV or more. Its own record lists a doubt.", "r²SCAN+rVV10": 0.624, "LDA": 0.315, "HSE06": 1.044}]}]}